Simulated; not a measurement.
{"formula": "LiGa(NH2)4", "space_group": "P2_1", "property": "Bader charges", "method": {"name": "r²SCAN+rVV10, with Bader's analysis of the density", "program": "our DFT code", "known_error": "In our tests on over 100 crystals, our DFT code's and VASP's mean charges of an element differed by 0.01 e in the median, and by about 0.3 e at most, in perchlorates, where our DFT code's match a calculation with all the electrons."}, "notes": ["A Bader charge is not an oxidation state: in a salt it's usually smaller, and in an alloy it also counts how the atoms share the space.", "Our own script averages the atoms' charges, and gives any maximum of the density on a bond between two like atoms of a non-metal or metalloid to those atoms.", "The remaining notes are on the crystal's structure and ground state.", "The gap in r²SCAN+rVV10 is typically 20 to 30% too narrow, by our tests."], "caution": "The crystal's structure or ground state is in some doubt; see the notes after the results.", "values": {"mean_charges_e": {"Li": 0.89, "Ga": 1.7, "N": -1.35, "H": 0.35}, "mean_basin_volumes_Å3": {"Li": 3.2, "Ga": 10.4, "N": 17.9, "H": 4.2}}, "structure": {"cell": {"a": 5.834, "b": 7.285, "c": 5.741, "beta": 103.85}, "sites": [["Li", "2a", 0.1173, 0, 0.3934], ["Ga", "2a", 0.3777, 0.2773, 0.65], ["N", "2a", 0.2382, 0.4879, 0.7594], ["N", "2a", 0.2409, 0.0613, 0.7626], ["N", "2a", 0.2459, 0.2539, 0.3113], ["N", "2a", 0.2841, 0.7793, 0.2825], ["H", "2a", 0.158, 0.0986, 0.8925], ["H", "2a", 0.113, 0.3463, 0.2558], ["H", "2a", 0.2484, 0.4864, 0.9386], ["H", "2a", 0.2206, 0.6612, 0.3386], ["H", "2a", 0.2147, 0.7814, 0.1019], ["H", "2a", 0.3191, 0.6066, 0.7314], ["H", "2a", 0.3726, -0.0228, 0.8502], ["H", "2a", 0.359, 0.2694, 0.2037]], "relaxed_in": "r²SCAN+rVV10", "starting_structure": "a calculated one from the Materials Project"}, "ground_state": {"method": "r²SCAN+rVV10", "program": "our DFT code", "energy_above_hull_meV_per_atom": 6, "magnetic_order": "none"}, "notes_on_the_results": {"notes": ["The remaining notes are on the crystal's structure and ground state.", "The crystal lies 6 meV per atom above another structure of this formula, one from the Materials Project in space group P2_1/c."]}, "run_times": {"this_property": ["Our DFT code, r²SCAN+rVV10 single point with Bader charges (28 atoms, 160 k-points): 14 s on 16 vCPUs (AMD EPYC)."]}}